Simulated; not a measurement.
{"material": "amorphous SiO₂/largely crystalline HfO₂ with an oxide layer of 75% Al and 25% Y", "family": "dipole layers between amorphous silica and largely crystalline hafnia", "design": {"dopant": "Al", "codopant": "Y", "share": 25}, "added_cations_1e14_per_cm2": {"Al": 5.44, "Y": 1.81}, "method": "Learned potentials made this structure. NEP89 quenched the two films, and PET-MAD relaxed them, and then, with every mass set to 25 u, melted the middle of the stack at 5000 K, held it at 3200 K for 4.5 ps, cooled it to 1400 K in 9 ps and then to 100 K, and relaxed it. r²SCAN at 500 eV (PAW, Γ point, dipole correction) then relaxed it for up to 12 steps, towards 0.12 eV/Å. Atoms tagged 0 stayed where the potentials put them, and those tagged 2 moved as one body. The undoped stacks' and crystalline oxides' values were calculated beforehand in the DFT code, with the same PAW files. A threshold shift is the vacuum step of a blank, which is the same stack with a layer of HfO₂, less this stack's.", "check_against_measurements": "This method missed its check: for six elements, differences between mean shifts were 0.32 V off, where 0.25 was allowed and predicting no change gives 0.44. That supports a large change's direction, and not its size. The other quantities are unchecked. Measured with Al alone, in other stacks: +40 mV for each 10¹⁴/cm² (Suarez-Segovia et al., IEEE Electron Device Letters), and +0.12 V for 0.56 nm of its oxide (Zheng et al., IEEE Transactions on Electron Devices, 2022). Measured with Y alone, in other stacks: −0.14 V for 0.1 nm of its oxide, and −0.22 V for 0.7 nm (Zheng et al., IEEE Transactions on Electron Devices, 2022).", "limits": "There is no silicon channel, gate metal or fixed charge, and the layer was put at the interface by hand. The potentials have no explicit long-range electrostatics. PET-MAD's energies favour large dipoles more than r²SCAN's do, so it probably exaggerates differences between layers. The slab's free faces can set its gap. The melt's height is fixed by an assumed volume for each oxide, which the added thickness mostly repeats.", "note": "This is one small glass. Its step scatters from glass to glass by 0.6 to 1.2 V, depending on the layer, so only the mean of many is a prediction. A state's shares are as the DFT code divides it among the atoms, and another division would give other shares.", "zero_of_the_shifts": "The blank only adds HfO₂ to HfO₂, which should shift nothing, yet its vacuum step lies 0.26 ± 0.05 V from that of the stack with no layer, for an unknown cause. So the zero of these shifts is unsure by about that much, and those from the blank were mostly more negative than the measured ones. This layer's mean shift is negative from the blank and positive from the stack with no layer, so the calculation doesn't show which way it moves a threshold.", "threshold_shift_of_all_cells_V": {"mean": -0.074, "standard_error": 0.081, "cells": 128, "mean_from_the_stack_with_no_layer": 0.19}, "r2SCAN": {"vacuum_step_hafnia_less_silica_eV": -1.62, "slab_gap_eV": 4.183, "highest_filled_state_shares": {"Si": 0.0, "O": 0.93, "Hf": 0.01, "Al": 0.03, "Y": 0.03}, "lowest_empty_state_shares": {"Si": 0.0, "O": 0.4, "Hf": 0.6, "Al": 0.0, "Y": 0.0}, "threshold_shift_V": 0.112, "largest_force_left_eV_per_angstrom": 0.111, "dopants": {"Al": {"effective_coordination_number": 3.97, "oxygen_bond_angstrom": 1.783, "share_of_its_oxygens_on_Si": 0.21, "share_of_its_oxygens_on_Hf": 0.68}, "Y": {"effective_coordination_number": 4.52, "oxygen_bond_angstrom": 2.244, "share_of_its_oxygens_on_Si": 0.25, "share_of_its_oxygens_on_Hf": 0.62}}, "Si_O_Si_bridges": 43, "oxygens_on_one_Si": 10, "O_O_bonds": 0}, "structure_from_the_learned_potentials": {"cell_angstrom": [10.5, 10.5, 29.0], "elements": "Si O O O O O O Si O Si O O Si O Si Si O O O O O O O Si O Si Si Si O Si O O Si O Si O O O Si Si O O O O O O Si Si O O O O O O Si Si O O O O O Si Si O O O O Si O Si O Si O Hf Hf O Hf Hf Hf O O Hf Hf O O Hf Hf O Hf O O O O O O O Hf O Hf Hf O O O Hf O O O O O O Hf O O Hf O O O Hf O O O Hf O O O Hf O Hf O O O O O O O Hf Hf O Hf Hf O O O O O Al O O O O Y O Al O Al Al Y O Al O O Al O O", "tags": "00010101010100010110011010101001110000010110100111100011001011001011111012222121222122121121212221111221221122111111122222211221112121211221211111111111111111111111", "positions_angstrom": [[4.192, 7.309, 6.577], [10.113, 2.678, 7.253], [5.676, 0.878, 5.455], [2.924, 5.103, 11.667], [7.445, 2.252, 6.961], [1.347, 6.664, 13.111], [2.158, 2.069, 6.732], [4.961, 8.874, 12.279], [2.629, 6.923, 6.35], [0.496, 2.452, 12.268], [1.363, 6.406, 8.678], [2.055, 7.649, 10.837], [7.486, 5.762, 8.912], [6.693, 7.176, 8.799], [5.198, 10.013, 6.274], [8.494, 1.488, 10.799], [8.448, 8.192, 6.711], [7.798, 5.435, 10.478], [8.462, 7.901, 11.313], [10.499, 6.681, 6.31], [5.989, 3.708, 5.588], [3.934, 3.095, 10.41], [10.458, 8.523, 9.748], [3.377, 1.341, 7.528], [9.093, 0.001, 11.231], [1.363, 6.176, 7.05], [0.79, 10.318, 13.977], [5.959, 2.256, 6.338], [3.558, 8.23, 12.836], [1.162, 3.162, 7.414], [6.44, 9.789, 7.296], [8.571, 5.813, 13.022], [0.777, 7.144, 9.99], [1.966, 10.292, 15.064], [8.837, 1.728, 7.558], [5.156, 6.067, 6.218], [8.263, 9.516, 9.114], [6.666, 4.734, 7.958], [5.213, 7.354, 9.416], [2.027, 7.995, 12.42], [4.788, 8.552, 5.671], [5.449, 4.134, 12.096], [4.812, 5.808, 10.007], [4.737, 2.256, 7.438], [7.007, 1.787, 11.348], [1.644, 3.34, 8.969], [6.424, 5.077, 6.364], [3.095, 3.42, 14.834], [2.751, 4.929, 14.295], [0.804, 3.968, 12.816], [9.542, 2.525, 11.544], [8.926, 6.031, 8.228], [8.643, 1.626, 9.166], [3.774, 10.405, 6.944], [1.918, 5.152, 12.934], [8.806, 6.305, 11.487], [4.245, 7.67, 8.175], [7.83, 5.786, 5.863], [5.192, 8.331, 10.713], [1.404, 4.589, 6.727], [1.116, 9.279, 12.761], [9.086, 9.104, 10.41], [8.938, 6.659, 6.718], [8.978, 0.225, 6.946], [0.534, 1.329, 13.412], [2.813, 1.052, 9.025], [10.32, 6.139, 10.865], [2.51, 2.38, 9.939], [1.663, 2.002, 11.228], [4.332, 4.631, 11.024], [6.032, 8.381, 13.387], [8.029, 9.513, 7.504], [4.618, 1.556, 19.325], [9.678, 1.525, 23.118], [4.43, 9.358, 22.017], [0.931, 7.919, 23.541], [6.179, 1.523, 23.118], [8.296, 2.76, 17.054], [9.678, 6.774, 23.117], [6.207, 2.342, 17.17], [2.68, 8.241, 21.724], [7.928, 9.361, 22.02], [2.679, 6.771, 23.114], [4.265, 6.785, 19.685], [0.926, 5.478, 23.484], [0.929, 4.107, 22.015], [9.809, 5.408, 19.28], [7.924, 5.481, 23.49], [2.605, 0.211, 19.356], [0.951, 9.608, 19.877], [7.93, 2.673, 23.544], [9.416, 9.735, 17.622], [6.179, 2.993, 21.729], [0.876, 1.532, 19.206], [7.93, 7.922, 23.545], [4.428, 7.919, 23.543], [7.927, 4.111, 22.018], [5.843, 5.842, 14.835], [7.891, 8.378, 17.799], [6.348, 0.512, 19.368], [6.514, 7.386, 18.857], [2.679, 2.991, 21.723], [4.427, 2.67, 23.543], [4.627, 8.17, 18.256], [7.924, 0.232, 23.493], [9.667, 0.272, 21.533], [5.566, 4.953, 17.674], [6.185, 9.688, 17.905], [0.931, 2.669, 23.542], [2.674, 0.267, 21.532], [2.649, 5.519, 19.375], [7.912, 4.66, 19.797], [4.322, 9.556, 19.829], [4.485, 3.117, 18.015], [1.791, 2.888, 15.629], [8.97, 6.671, 17.907], [10.015, 1.636, 16.76], [0.929, 9.357, 22.016], [9.678, 8.246, 21.729], [6.174, 0.27, 21.533], [0.926, 0.228, 23.485], [4.429, 4.108, 22.016], [2.675, 5.517, 21.531], [8.004, 9.572, 19.866], [1.088, 6.725, 18.844], [6.179, 6.771, 23.117], [6.173, 5.52, 21.531], [6.088, 5.585, 19.491], [8.096, 1.571, 18.979], [9.921, 3.943, 17.867], [4.429, 0.228, 23.488], [6.27, 2.235, 14.104], [6.18, 8.244, 21.729], [2.788, 1.274, 17.533], [9.666, 5.521, 21.532], [5.236, 1.922, 12.423], [9.738, 0.292, 19.397], [9.678, 2.995, 21.729], [2.679, 1.522, 23.116], [1.12, 2.704, 17.483], [4.428, 5.477, 23.487], [4.217, 3.864, 15.963], [4.729, 0.311, 15.758], [0.944, 4.429, 19.991], [2.612, 3.927, 18.116], [4.682, 5.716, 16.265], [2.757, 9.139, 17.605], [8.264, 4.183, 15.655], [7.75, 7.894, 15.81], [0.639, 7.19, 16.06], [6.99, 4.386, 13.767], [9.926, 9.861, 14.7], [6.095, 1.315, 15.635], [5.092, 7.61, 16.338], [6.183, 7.616, 14.933], [9.333, 0.151, 16.07], [9.357, 6.326, 15.571], [4.866, 10.495, 12.228], [1.739, 7.472, 17.319], [4.504, 4.21, 19.861], [7.805, 0.97, 15.931], [3.131, 0.022, 16.267], [3.631, 2.499, 13.626], [3.231, 6.448, 17.378]]}, "structure_after_r2SCAN": {"cell_angstrom": [10.5, 10.5, 29.0], "elements": "Si O O O O O O Si O Si O O Si O Si Si O O O O O O O Si O Si Si Si O Si O O Si O Si O O O Si Si O O O O O O Si Si O O O O O O Si Si O O O O O Si Si O O O O Si O Si O Si O Hf Hf O Hf Hf Hf O O Hf Hf O O Hf Hf O Hf O O O O O O O Hf O Hf Hf O O O Hf O O O O O O Hf O O Hf O O O Hf O O O Hf O O O Hf O Hf O O O O O O O Hf Hf O Hf Hf O O O O O Al O O O O Y O Al O Al Al Y O Al O O Al O O", "tags": "00010101010100010110011010101001110000010110100111100011001011001011111012222121222122121121212221111221221122111111122222211221112121211221211111111111111111111111", "positions_angstrom": [[4.192, 7.309, 6.577], [10.113, 2.678, 7.253], [5.676, 0.878, 5.455], [2.925, 5.066, 11.519], [7.445, 2.252, 6.961], [1.454, 6.703, 13.0], [2.158, 2.069, 6.732], [5.052, 8.87, 12.211], [2.629, 6.923, 6.35], [0.526, 2.505, 12.246], [1.363, 6.406, 8.678], [2.19, 7.651, 10.731], [7.486, 5.762, 8.912], [6.693, 7.176, 8.799], [5.198, 10.013, 6.274], [8.55, 1.515, 10.783], [8.448, 8.192, 6.711], [7.843, 5.461, 10.485], [8.537, 7.939, 11.284], [10.499, 6.681, 6.31], [5.989, 3.708, 5.588], [3.97, 3.069, 10.328], [10.53, 8.586, 9.732], [3.377, 1.341, 7.528], [9.165, 0.043, 11.207], [1.363, 6.176, 7.05], [0.941, 10.312, 13.752], [5.959, 2.256, 6.338], [3.684, 8.185, 12.808], [1.162, 3.162, 7.414], [6.44, 9.789, 7.296], [8.745, 5.845, 12.962], [0.846, 7.203, 9.96], [2.137, 10.295, 14.806], [8.837, 1.728, 7.558], [5.156, 6.067, 6.218], [8.263, 9.516, 9.114], [6.666, 4.734, 7.958], [5.213, 7.354, 9.416], [2.173, 8.013, 12.305], [4.788, 8.552, 5.671], [5.489, 4.11, 11.988], [4.847, 5.801, 9.965], [4.737, 2.256, 7.438], [7.062, 1.836, 11.28], [1.644, 3.34, 8.969], [6.424, 5.077, 6.364], [3.217, 3.393, 14.611], [2.928, 4.937, 14.121], [0.844, 4.021, 12.797], [9.552, 2.593, 11.55], [8.926, 6.031, 8.228], [8.643, 1.626, 9.166], [3.774, 10.405, 6.944], [1.998, 5.183, 12.828], [8.892, 6.354, 11.43], [4.245, 7.67, 8.175], [7.83, 5.786, 5.863], [5.213, 8.361, 10.654], [1.404, 4.589, 6.727], [1.312, 9.36, 12.488], [9.145, 9.146, 10.382], [8.938, 6.659, 6.718], [8.978, 0.225, 6.946], [0.551, 1.35, 13.356], [2.813, 1.052, 9.025], [10.397, 6.189, 10.823], [2.52, 2.383, 9.917], [1.668, 2.032, 11.204], [4.364, 4.604, 10.943], [6.214, 8.373, 13.198], [8.029, 9.513, 7.504], [4.861, 1.405, 19.021], [9.98, 1.374, 22.725], [4.733, 9.207, 21.624], [1.234, 7.768, 23.148], [6.481, 1.372, 22.726], [8.538, 2.633, 16.757], [9.98, 6.623, 22.724], [6.456, 2.118, 16.929], [2.982, 8.091, 21.332], [8.23, 9.21, 21.627], [2.982, 6.62, 22.721], [4.564, 6.636, 19.32], [1.228, 5.328, 23.091], [1.232, 3.957, 21.622], [10.092, 5.296, 18.935], [8.226, 5.33, 23.097], [2.903, 0.084, 18.99], [1.242, 9.464, 19.492], [8.232, 2.522, 23.151], [9.71, 9.581, 17.28], [6.482, 2.843, 21.336], [1.189, 1.399, 18.92], [8.233, 7.772, 23.152], [4.731, 7.769, 23.15], [8.23, 3.96, 21.625], [6.087, 5.709, 14.507], [8.179, 8.248, 17.481], [6.62, 0.394, 18.984], [6.782, 7.251, 18.503], [2.982, 2.84, 21.33], [4.729, 2.519, 23.15], [4.914, 8.036, 17.91], [8.227, 0.081, 23.1], [9.97, 0.121, 21.14], [5.85, 4.792, 17.295], [6.479, 9.562, 17.533], [1.234, 2.519, 23.149], [2.977, 0.116, 21.139], [2.931, 5.406, 19.004], [8.203, 4.497, 19.417], [4.625, 9.417, 19.457], [4.724, 2.954, 17.69], [1.902, 2.903, 15.394], [9.237, 6.548, 17.603], [10.262, 1.484, 16.554], [1.232, 9.207, 21.623], [9.98, 8.095, 21.336], [6.477, 0.12, 21.14], [1.228, 0.078, 23.092], [4.731, 3.958, 21.623], [2.978, 5.366, 21.138], [8.3, 9.426, 19.484], [1.361, 6.605, 18.51], [6.482, 6.62, 22.724], [6.476, 5.369, 21.138], [6.388, 5.435, 19.095], [8.383, 1.444, 18.673], [10.154, 3.855, 17.505], [4.732, 0.078, 23.095], [6.347, 2.171, 13.922], [6.482, 8.093, 21.336], [3.081, 1.201, 17.19], [9.969, 5.37, 21.139], [5.268, 1.892, 12.278], [10.038, 0.167, 19.016], [9.981, 2.844, 21.336], [2.982, 1.371, 22.723], [1.339, 2.641, 17.261], [4.731, 5.327, 23.094], [4.431, 3.729, 15.658], [4.976, 0.12, 15.429], [1.226, 4.26, 19.586], [2.897, 3.812, 17.785], [4.924, 5.58, 15.927], [3.023, 9.027, 17.25], [8.48, 4.015, 15.335], [8.002, 7.746, 15.512], [0.876, 7.052, 15.749], [7.227, 4.226, 13.461], [10.123, 9.702, 14.428], [6.333, 1.14, 15.364], [5.34, 7.462, 16.012], [6.45, 7.47, 14.643], [9.573, 0.039, 15.783], [9.594, 6.178, 15.242], [4.908, 10.476, 12.131], [1.994, 7.357, 16.976], [4.807, 4.066, 19.489], [8.067, 0.876, 15.586], [3.372, -0.088, 15.946], [3.642, 2.456, 13.384], [3.476, 6.316, 17.035]]}, "run_times": ["melt and quench of 2 cells with the learned potential PET-MAD, 64 runs (164 atoms): 2,008 to 5,995 s each on 4 vCPUs (AMD EPYC, Intel Xeon).", "r²SCAN relaxation, 128 runs (164 atoms): 88 to 833 s each on 16 vCPUs (AMD EPYC, Intel Xeon).", "HSE06 single point, 4 runs (164 atoms): 411 to 614 s each on 16 vCPUs (AMD EPYC)."]}